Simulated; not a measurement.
{"formula": "MgTaNiIr", "space_group": "F-43m", "property": "orbital make-up of the electronic states", "method": {"name": "r²SCAN, with Löwdin's projections of the states", "program": "our DFT code", "known_error": "In our tests on 61 crystals, our DFT code and VASP agreed within 0.05 eV on a centre and 1 point on a share nine times in ten, but another choice of orbitals often changes a share by 10 to 60% of itself, and typically moves a centre by 0.1 eV, or by 0.3 for an early metal's d and 0.7 for a metal's p."}, "notes": ["Our DFT code projects the states on free atoms' orbitals, made orthogonal by Löwdin's method, and our own script averages over energy, so counts and shares are approximate.", "A shell's centre is the mean energy of the middle 80% of its filled states, over all its element's atoms, and its marks are the means around their 10% and 90% points. Its count includes its share of the bonds, so a formally empty shell has one too.", "Energies are from the valence-band top, and states are counted down to −12 eV, or −17 for Ta 5d. A shell may have gaps between its marks, so its centre is a mean and needn't be a level. Weight in a distant band can pull a mark far out, and the centre too.", "The shares of the highest filled and the lowest empty state are means over any states that are degenerate with them. Those within 0.3 eV can differ, since a flatter band nearby can outweigh that state.", "The rest of the states lies in shells that aren't named, such as most elements' outer s, or in no orbital, as between the atoms. Most metals' empty p shells aren't projected on, so their neighbours' counts and shares take in part of that weight.", "The remaining notes are on the crystal's structure and ground state.", "r²SCAN can choose the wrong magnetic order, or give one to a crystal that really has none."], "caution": "The crystal's structure or ground state is in some doubt; see the notes after the results.", "structure": {"cell": {"a": 6.184}, "sites": [["Mg", "4a", 0, 0, 0], ["Ta", "4b", 0.5, 0.5, 0.5], ["Ni", "4c", 0.25, 0.25, 0.25], ["Ir", "4d", 0.75, 0.75, 0.75]], "relaxed_in": "r²SCAN", "starting_structure": "a calculated one from the Alexandria database"}, "values": {"filled_shells": {"Ta 5d": {"electrons_per_atom": 4.1, "centre_eV": -3.24, "lower_mark_eV": -5.3, "upper_mark_eV": -0.6}, "Ni 3d": {"electrons_per_atom": 8.8, "centre_eV": -2.51, "lower_mark_eV": -4.1, "upper_mark_eV": -1.2}, "Ir 5d": {"electrons_per_atom": 8.1, "centre_eV": -3.6, "lower_mark_eV": -5.1, "upper_mark_eV": -1.8}}, "shares_within_0.3_eV_of_the_valence_band_top_percent": {"Ta 5d": 36, "Ir 5d": 18, "Ni 3d": 18, "the rest": 27}, "shares_within_0.3_eV_of_the_conduction_band_bottom_percent": {"Ni 3d": 49, "Ta 5d": 31, "Ir 5d": 11, "the rest": 9}, "shares_of_the_highest_filled_state_percent": {"Ta 5d": 48, "Ir 5d": 18, "Ni 3d": 12, "the rest": 21}, "shares_of_the_lowest_empty_state_percent": {"Ni 3d": 59, "Ta 5d": 17, "Ir 5d": 15, "the rest": 8}}, "ground_state": {"method": "r²SCAN", "program": "our DFT code", "energy_above_hull_meV_per_atom": 39, "magnetic_order": "antiferromagnetic"}, "notes_on_the_results": {"notes": ["These states are calculated without spin–orbit coupling, which would split Ir 5d and Ta 5d, and could mix or swap the make-up of the band edges.", "The remaining notes are on the crystal's structure and ground state.", "Calculated moments can open a gap as narrow as this crystal's in one that is really a metal, as r²SCAN's do in TaSe₂, though a real gap may also be wider."]}, "run_times": {"this_property": ["Our DFT code, r²SCAN single point with density of states (8 atoms, 10×10×10 k-mesh, 15×15×15 k-mesh for the density of states, spin-polarised): 59 s on 16 vCPUs (AMD EPYC)."]}}